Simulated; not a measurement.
{"formula": "LaYTe3", "space_group": "Cmcm", "property": "electric field gradients and quadrupole couplings", "method": {"name": "r²SCAN+rVV10", "program": "dft", "known_error": "In our tests on 74 crystals, 83 quadrupole couplings of various elements lay typically 10% from the measured ones, and within 25% four times in five, though small ones can be far off."}, "notes": ["The gradients are for atoms at rest. Vzz is the tensor's principal value of largest size. A coupling is the size of eQVzz/h, for the isotope's tabulated quadrupole moment Q (Stone, IAEA, INDC(NDS)-0833, 2021). A site's number counts its element's sites in the structure's order.", "Spin–orbit coupling is left out, which can move the gradients at and beside Te. In our tests it moved some heavy elements' by next to nothing, and Bi's in Bi₂Se₃ by over half.", "The remaining notes are on the crystal's structure and ground state.", "With spin–orbit coupling a gap in r²SCAN+rVV10 is usually too narrow, so it needn't be nearer the real one than the gap without."], "caution": "The crystal's structure or ground state is in some doubt; see the notes after the results.", "values": {"sites": {"La": {"Vzz_1e21_V_per_m2": -6.27, "asymmetry": 0.57, "Vzz_axis": "along a", "isotope": "139La", "quadrupole_coupling_size_MHz": 31.2, "highest_NQR_line_MHz": 6.46}, "Y": {"Vzz_1e21_V_per_m2": -3.0, "asymmetry": 0.01}, "Te1": {"Vzz_1e21_V_per_m2": 5.61, "asymmetry": 0.41}, "Te2": {"Vzz_1e21_V_per_m2": -5.89, "asymmetry": 0.06}}}, "structure": {"cell": {"a": 4.362, "b": 14.216, "c": 10.85}, "sites": [["La", "4c", 0, 0.25, 0.25], ["Y", "4a", 0, 0, 0], ["Te", "4c", 0, 0.9134, 0.25], ["Te", "8f", 0, 0.3549, 0.562]], "relaxed_in": "r²SCAN+rVV10", "starting_structure": "a calculated one from the Alexandria database"}, "ground_state": {"method": "r²SCAN+rVV10", "program": "dft", "energy_above_hull_meV_per_atom": 5, "magnetic_order": "none"}, "notes_on_the_results": {"notes": ["The remaining notes are on the crystal's structure and ground state.", "In r²SCAN+rVV10, a gap as narrow as this crystal's is often half the real one, or less."]}, "run_times": {"this_property": ["r²SCAN+rVV10 single point with electric field gradients (10 atoms, 108 k-points): 22 s on 4 vCPUs (AMD EPYC)."]}}